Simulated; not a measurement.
{"formula": "CuCr2O6", "space_group": "P-1", "property": "surface energy and band edges", "of": {"face": "(0 1 0)", "termination": "half a plane of Cu, with O at 0.77 Å beneath it as cut"}, "method": {"name": "r²SCAN on a slab, with HSE06 for the band edges that are marked so", "program": "dft", "known_error": "Magnets with a gap are untested, and on ten faces of other crystals ionisation energies were on average 0.8 eV too low in r²SCAN and 0.4 eV off in HSE06, and up to 1.7 and 1.1 too low."}, "notes": ["The slab was started in the crystal's magnetic order, and no other was tried at the face.", "The band edges given are the crystal's own.", "The surface stress is rough: in our test on one face of a metal, it went from 0.8 to 1.9 N/m with the mesh and the thickness.", "The moments are sizes, for each element's outermost atoms, however deep those lie. Each is within a sphere whose radius is about 0.4 of its atom's shortest bond, so a change in that bond at the face changes the value by that alone.", "The cut leaves half of one plane on each side, and a face that ends in a whole plane can have very different values.", "The slab's atoms weren't shaken in DFT, so any distortion that orders the orbitals at the face may have been missed. In our tests with a U on six faces whose ions have a choice of orbitals, shaking lowered two surface energies, by 12 and 23%.", "The slab is bare and stoichiometric. A learned potential (PET-OMat) chose its cut and starting positions, from which r²SCAN relaxed it, with its middle held. A reconstruction may have been missed.", "The remaining notes are on the crystal's structure and ground state.", "r²SCAN binds monovalent Cu in oxides too weakly against divalent Cu and the metal, by about 0.1 eV for each Cu atom in our test against measurement. So it makes Cu₂O unstable against CuO and Cu, though the real one is stable.", "r²SCAN can choose the wrong magnetic order, or give one to a crystal that really has none."], "caution": "Some of these results are doubtful; see the notes after them.", "values": {"surface_energy_J_per_m2": 0.37, "ionisation_energy_eV": 6.09, "electron_affinity_eV": 5.99, "ionisation_energy_hse06_eV": 7.24, "electron_affinity_hse06_eV": 5.09, "work_function_eV": 6.11, "gap_at_face_eV": 0.0, "tensile_surface_stress_averaged_over_directions_N_per_m": -1.1, "outer_atoms_move_out_from_slab_middle_A": {"Cu": -0.77}, "moment_within_spheres_of_topmost_atoms_μB": {"Cu": 0.32, "Cr": 0.72}, "their_moment_within_spheres_in_the_crystal_μB": {"Cu": 0.55, "Cr": 0.74}}, "structure": {"cell": {"a": 3.644, "b": 4.985, "c": 6.405, "alpha": 78.31, "beta": 86.55, "gamma": 73.79}, "sites": [["Cu", "1a", 0, 0, 0], ["Cr", "2i", 0.2134, 0.5282, 0.6789], ["O", "2i", 0.096, 0.8351, 0.7468], ["O", "2i", 0.2567, 0.5138, 0.3863], ["O", "2i", 0.3122, 0.2524, 0.8834]], "relaxed_in": "r²SCAN", "starting_structure": "a guess, made by putting other elements into another crystal's structure, and relaxing or resizing it with learned potentials", "slab": {"atoms": 90, "thickness_A": 23.5, "surface_cell": {"a": 6.41, "b": 7.29, "gamma": 86.6}}}, "ground_state": {"method": "r²SCAN", "program": "dft", "energy_above_hull_meV_per_atom": 72, "magnetic_order": "ferrimagnetic", "kind_of_order_is_decided_in_this_method": false}, "notes_on_the_results": {"notes": ["Relaxing forms new Cu–O bonds of 1.80 Å in place of severed ones.", "The slab has no gap. That may be because its faces have states of their own, but also because its d or f electrons have filled other orbitals than in the crystal, so all its values are doubtful.", "HSE06 was run on a mesh that is coarse for a slab with no gap, so its band edges are less sure.", "The cut breaks 8.6 Cu–O (1.93 to 1.94 Å) bonds per nm², besides 4.3 Cu–O (2.55 Å) contacts, for the two new faces together.", "In r²SCAN+U (U = 1 eV on Cr) the crystal has a gap of 0.39 eV. Here it's relaxed and cut without the U, which our slabs keep only for closed shells, or for magnets with a clear gap. The slab's d or f electrons may still have settled in other orbitals than the crystal's, which isn't checked directly.", "The remaining notes are on the crystal's structure and ground state.", "The magnetic order is undecided, since the lowest states are too close to rank with confidence.", "The gap depends on the order: in r²SCAN and on the same k-points, another state, with opposed spins and no net moment, has a gap that is 0.20 eV wider.", "Without a U, the gap in r²SCAN of a compound with moments on an open d shell can be several times too narrow."]}, "run_times": {"this_property": ["The learned potential PET-OMat, first guess at the structure, which DFT may not use (9 atoms): 7 s on 4 vCPUs (AMD EPYC).", "The learned potential PET-OMat, screening and relaxations of candidate slabs, 3 runs (at most 96 atoms): from 80 s (1 face) to 6.3 min (15 faces) on 16 vCPUs (AMD EPYC), summing to 9.5 min.", "r²SCAN relaxation in a fixed cell, 8 runs (spin-polarised, cell with vacuum): from 58 s (27 atoms, 21 k-points, 8 steps) to 8.3 min (90 atoms, 30 k-points, 7 steps) on 16 vCPUs (Intel Xeon), summing to 38 min.", "r²SCAN single point, 10 runs (spin-polarised): from 20 s (27 atoms, 18 k-points, cell with vacuum) to 14 min (90 atoms, 72 k-points, cell with vacuum) on 16 vCPUs (Intel Xeon), summing to 40 min.", "HSE06 single point with band energies (9 atoms, 72 k-points, bands at 4 k-points, spin-polarised): 33 s on 16 vCPUs (Intel Xeon).", "r²SCAN single point with band energies, 2 runs (9 atoms, bands at 1 k-point, spin-polarised): 23 s (72 k-points) and 35 s (160 k-points) on 4 vCPUs (Intel Xeon).", "HSE06 single point, 2 runs (spin-polarised, cell with vacuum): 6.7 min (27 atoms, 18 k-points) and 16 min (54 atoms, 12 k-points) on 16 vCPUs (Intel Xeon).", "Together these used 30 vCPU-hours.", "These runs were for 3 cuts of its faces together."]}}